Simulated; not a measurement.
{"formula": "KDyP4O12", "space_group": "C2/c", "property": "dielectric response", "method": {"name": "r²SCAN perturbation theory, at 0 K", "program": "our DFT code", "known_error": "In our tests against measurements, in r²SCAN, electronic permittivities of main-group and closed-shell compounds were typically 4% too high (65 crystals); in oxides with 4f in the core, three electronic ones were within 7%."}, "notes": ["The indices and the reflectance, at normal incidence, hold well below the gap and above the vibrations, and the polarisability is by Clausius and Mossotti's relation. A single permittivity is a mean over directions, and the single index and the reflectance follow from the mean electronic permittivity. The principal indices are listed lowest first, and the birefringence is their spread.", "Tensors have x along a and y in the plane of a and b, and a Born tensor is that of the atom at its site's listed position, with a row for each direction of the field. An element's sites are numbered in the structure's order.", "The listed frequencies are harmonic, at Γ and transverse, with each degenerate set given once. Stability away from Γ wasn't calculated.", "The remaining notes are on the crystal's structure and ground state.", "Dy is calculated as trivalent, with its 4f electrons held in the core, so their moment and levels are left out. Its PAW file is pslibrary's, regenerated with an added f projector that was set by agreement with VASP.", "The gap in r²SCAN is usually too narrow, but the 4f levels that are left out, above all Pr's and Tb's, can really lie inside a wide gap, and make the real one narrower still."], "caution": "Some of these results are doubtful; see the notes after them.", "structure": {"cell": {"a": 7.808, "b": 12.318, "c": 10.427, "beta": 111.04}, "sites": [["K", "4e", 0, 0.1838, 0.25], ["Dy", "4e", 0, 0.8808, 0.25], ["P", "8f", 0.0427, 0.3283, 0.9976], ["P", "8f", 0.2193, 0.4767, 0.4396], ["O", "8f", 0.0567, 0.2418, 0.601], ["O", "8f", 0.068, 0.4288, 0.9105], ["O", "8f", 0.0982, 0.3707, 0.4324], ["O", "8f", 0.1455, 0.0107, 0.4177], ["O", "8f", 0.2132, 0.3, 0.1146], ["O", "8f", 0.2195, 0.0284, 0.6789]], "relaxed_in": "r²SCAN", "starting_structure": "a measured one from the Crystallography Open Database"}, "values": {"static_permittivity": null, "electronic_permittivity": 2.6, "ionic_permittivity": null, "refractive_index": 1.61, "principal_refractive_indices": [1.61, 1.61, 1.619], "birefringence": 0.008, "reflectance_below_the_gap": 0.055, "electronic_polarisability_Å3_per_formula_unit": 19.4, "static_permittivity_tensor": null, "electronic_permittivity_tensor": [[2.62, 0, -0.01], [0, 2.59, 0], [-0.01, 0, 2.6]], "born_charges_e": [{"site": "K", "mean": 1.25, "tensor": [[1.19, 0, 0.01], [0, 1.34, 0], [-0.03, 0, 1.22]]}, {"site": "Dy", "mean": 4.11, "tensor": [[4.1, 0, 0.33], [0, 3.74, 0], [-0.15, 0, 4.48]]}, {"site": "P1", "mean": 3.6, "tensor": [[3.67, -0.1, -0.27], [-0.28, 3.94, 0.28], [0.33, 0.23, 3.21]]}, {"site": "P2", "mean": 3.6, "tensor": [[3.89, 0.32, -0.11], [-0.24, 3.55, 0.38], [-0.27, 0.17, 3.37]]}, {"site": "O1", "mean": -1.64, "tensor": [[-1.23, -0.05, 0.02], [-0.03, -1.99, 0.93], [-0.05, 0.77, -1.7]]}, {"site": "O2", "mean": -1.68, "tensor": [[-1.59, -0.9, 0.15], [-0.94, -2.37, 0.37], [0.09, 0.32, -1.09]]}, {"site": "O3", "mean": -1.8, "tensor": [[-2.41, -1.11, 0.45], [-1.05, -1.96, 0.15], [0.3, 0.12, -1.05]]}, {"site": "O4", "mean": -1.61, "tensor": [[-1.31, -0.19, -0.55], [-0.08, -1.35, -0.43], [-0.32, -0.4, -2.15]]}, {"site": "O5", "mean": -1.57, "tensor": [[-1.73, 0.01, -0.59], [0.12, -1.24, 0.06], [-0.65, -0.08, -1.74]]}, {"site": "O6", "mean": -1.58, "tensor": [[-1.93, 0.24, 0.72], [0.32, -1.11, -0.24], [0.66, -0.2, -1.69]]}], "infrared_active_frequencies_cm-1": [16, 89, 98, 118, 135, 145, 161, 162, 168, 172, 182, 182, 205, 226, 238, 259, 268, 313, 313, 314, 319, 341, 353, 389, 393, 473, 475, 476, 476, 497, 500, 533, 537, 576, 577, 690, 699, 726, 748, 987, 996, 1009, 1014, 1114, 1116, 1122, 1126, 1233, 1252, 1266, 1357], "permittivity_that_each_adds": null, "other_optical_frequencies_cm-1": [41, 82, 92, 96, 109, 115, 119, 136, 139, 155, 156, 158, 168, 187, 190, 200, 224, 236, 243, 253, 322, 328, 345, 349, 360, 369, 401, 402, 460, 462, 465, 466, 493, 495, 545, 546, 578, 581, 676, 680, 795, 813, 912, 912, 1054, 1060, 1077, 1083, 1157, 1184, 1225, 1240, 1249, 1273], "highest_polar_longitudinal_frequency_cm-1": 1357}, "ground_state": {"method": "r²SCAN", "program": "our DFT code", "energy_above_hull_meV_per_atom": 0, "magnetic_order_without_4f_moments": "none"}, "notes_on_the_results": {"notes": ["The static permittivity is too unsure to count as a result. A polar vibration, at 16 cm⁻¹, is too near zero to tell whether the crystal would distort, since for such a vibration a real frequency under 23 cm⁻¹ can't be told from an imaginary one. As calculated, the static permittivity would be 6.36 along b, and from 6.05 to 35.0 in the plane of a and c, with a mean of 15.8. The polar vibrations' mean frequency, weighted by what each adds and taken over inverse squares, is only roughly 19 cm⁻¹.", "The lowest optical vibration's kinetic energy is 71% K and 18% O, and the highest one's 55% O and 45% P.", "The structure's symmetry forbids piezoelectricity."]}, "run_times": {"this_property": ["Our DFT code, r²SCAN DFPT Γ-point phonons, permittivity and Born charges with their ground state (36 atoms, 24 k-points): 41 min on 16 vCPUs (Intel Xeon)."]}}